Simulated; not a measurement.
{"formula": "Si3N4", "space_group": "P31c", "property": "a dopant's or impurity's charge states, levels and formation energy", "of": {"defect": "B on Si's site", "site": ["Si", "6c", 0.0863, 0.8328, 0.2922]}, "series": ["Guests on Si's site in Si3N4 (P31c)", "B on Si's site in different crystals"], "results": {"r²SCAN": {"method": {"name": "r²SCAN supercell at one k-point, searched from several starting structures in PBEsol, corrected for its size, and set against HSE06's band edges", "program": "VASP 6.6.1 for the supercells and the alignment of the band edges, and our DFT code for the host's permittivities, gap in HSE06 and competing phases, with our own scripts for the search, the relaxations and the size correction", "known_error": "As it's run here, 23 levels of single acceptors were 0.20 eV from measured ones on average, or 48% of their mean depth, and mostly too deep. It gave no value for 1 more, which may be the harder ones. The tests of the method as it's run here weren't blind: the calculation, and our rules for which values count, were refined after results on those cases had been seen, though nothing was fitted to them. With earlier builds and no larger supercell, a blind test missed our pass mark on 15 acceptors, whose depths were 0.20 eV from measured ones on average (75% of the mean depth), and mostly too large. Localised holes have come out as much as 0.8 eV too deep, which for Zn in Ga₂O₃ was 108% of the measured depth. Formation energies were checked only for 8 interstitial 3d metals in Si, and were 0.43 eV (16%) from measured ones on average, and mostly too low.", "formation_energies": "They are VASP's, all raised by 0.02 eV, which is our DFT code's difference from it on single points at a charge of −1, each with its own elements. That is because VASP's PAW files here are lighter."}, "values": {"host_band_gap_in_HSE06_eV": 6.13, "stable_charges": [1, 0, -1], "transition_levels": [{"charges": "+1/0", "above_valence_band_eV": null, "below_conduction_band_eV": null}, {"charges": "0/-1", "rests_on": "the carrier's orbital in the distorted cell without it, which avoids self-interaction", "above_valence_band_eV": 1.27, "below_conduction_band_eV": 4.86, "kind": "hole localised at the defect"}], "formation_energy_with_fermi_level_at_valence_band_top_eV": {"+1": null, "0": 3.04, "-1": 4.3}, "formation_energy_with_fermi_level_in_mid_gap_eV": 1.24, "growth_for_these_energies": {"favours_the_defect": "most", "chemical_potentials_from_elements_at_0_K_eV": {"B": -1.72, "Si": -1.6}, "in_equilibrium_with": ["N₂ gas at 1000 K and 1 bar", "solid BN from the Materials Project"]}, "unpaired_electrons": {"+1": 2, "0": 1, "-1": 0}, "capture_of_a_carrier": {"charge_before": 0, "captures": "electron", "zero_phonon_line_eV": 4.86, "relaxation_energy_eV": 0.77, "mean_phonon_energy_meV": 94, "huang_rhys_factor": 8.1, "classical_barrier_to_nonradiative_capture_eV": 5.45, "emission_peak_if_radiative_eV": 4.09, "emission_width_at_300_K_eV": 0.65}}, "bader_charges": {"method": "Bader's partition of r²SCAN's density in our DFT code, on VASP's structures and spins, in units of e. They are usually much smaller than formal charges.", "by_the_cell's_charge": {"+1": {"guest": 2.28, "atom_that_it_replaces": 3.22, "nearest_neighbours": [{"element": "N", "count": 4, "mean_charge": -2.16, "in_the_perfect_crystal": -2.41}]}, "−1": {"guest": 2.28, "atom_that_it_replaces": 3.22, "nearest_neighbours": [{"element": "N", "count": 4, "mean_charge": -2.34, "in_the_perfect_crystal": -2.41}]}}}, "second_code": {"method": "Our DFT code repeated the stable states in r²SCAN as single points on VASP's structures and spins, with its own PAW files and its own energies of the elements. It then searched each for a lower electronic state, with the spin free and the atoms held. The structures, the band edges, any change in a larger supercell and any hydrogen-like estimate are taken from the first calculation, so those aren't checked. For a localised carrier only the closed shell at its structure was repeated, since its energy is taken from that.", "levels_above_valence_band": {"(0/−1)": {"VASP_eV": 1.27, "dft_eV": 1.27, "difference_as_percent_of_the_gap": -0.1}}, "formation_energy_from_the_elements_in_mid_gap": {"VASP_eV": 1.1, "dft_eV": 1.12, "difference_as_percent": 1.9}, "search_by_charge": {"+1": "It found no state more than 0.05 eV lower.", "−1": "It found no state more than 0.05 eV lower."}}}, "HSE06": {"method": {"name": "HSE06 supercell at one k-point, with the atoms relaxed from where r²SCAN left them after a search in PBEsol, and corrected for its size", "program": "Our DFT code, after the semilocal runs in VASP 6.6.1, with our own scripts for the search, the relaxations and the size correction", "known_error": "As it's run here, 22 levels of single acceptors were 0.12 eV from measured ones on average, or 29% of their mean depth. It gave no value for 2 more, which may be the harder ones. The tests of the method as it's run here weren't blind: the calculation, and our rules for which values count, were refined after results on those cases had been seen, though nothing was fitted to them. It usually binds a localised hole less deeply than the study in r²SCAN does."}, "values": {"host_band_gap_eV": 6.13, "stable_charges": [0, -1], "further_charges_may_be_stable": true, "transition_levels": [{"charges": "0/-1", "above_valence_band_eV": 0.9, "below_conduction_band_eV": 5.23}], "capture_of_a_carrier": {"charge_before": 0, "captures": "electron", "zero_phonon_line_eV": 5.23, "relaxation_energy_eV": 0.84, "mean_phonon_energy_meV": 93, "huang_rhys_factor": 9.0, "classical_barrier_to_nonradiative_capture_eV": 5.74, "emission_peak_if_radiative_eV": 4.39, "emission_width_at_300_K_eV": 0.68}}}, "DD-RSH-CAM": {"method": {"name": "DD-RSH-CAM supercell at one k-point, with the atoms relaxed from where r²SCAN left them after a search in PBEsol, and corrected for its size", "program": "Our DFT code, after the semilocal runs in VASP 6.6.1, with our own scripts for the search, the relaxations and the size correction", "known_error": "As it's run here, 20 levels of single acceptors were 0.53 eV from measured ones on average, or 122% of their mean depth, and mostly too deep. We count that as a miss. It gave no value for 4 more, which may be the harder ones. The tests of the method as it's run here weren't blind: the calculation, and our rules for which values count, were refined after results on those cases had been seen, though nothing was fitted to them. Localised holes have come out over 1 eV too deep, which for Li in MgO is over 150% of the measured depth."}, "values": {"host_band_gap_eV": 7.26, "stable_charges": null, "transition_levels": [{"charges": "+1/0", "above_valence_band_eV": null, "below_conduction_band_eV": null}, {"charges": "0/-1", "above_valence_band_eV": 1.61, "below_conduction_band_eV": 5.65}], "capture_of_a_carrier": {"charge_before": 0, "captures": "electron", "zero_phonon_line_eV": 5.65, "relaxation_energy_eV": 1.02, "mean_phonon_energy_meV": 94, "huang_rhys_factor": 10.9, "classical_barrier_to_nonradiative_capture_eV": 5.21, "emission_peak_if_radiative_eV": 4.62, "emission_width_at_300_K_eV": 0.75}}}}, "agreement": "The functionals r²SCAN and HSE06 agree that this defect can turn negative (an acceptor level), but not on whether it can also turn positive (a donor level): in r²SCAN it is stable at a charge of +1, 0 and −1; in HSE06 at 0 and −1. A level counts here however deep it is, and needn't dope the crystal. Further charges may be stable in HSE06. The defect has no settled list of charges in DD-RSH-CAM. The one level that can be compared is (0/−1): r²SCAN, HSE06 and DD-RSH-CAM put it 21%, 15% and 22% of the way up their gaps, and differ by 7% of the gap. Levels that aren't settled in r²SCAN and DD-RSH-CAM are left out of this comparison, and may differ more. These results aren't independent: the hybrids start from r²SCAN's structures and spins, or from each other's, and try no other charge, and r²SCAN takes HSE06's band edges.", "formation_energy_from_the_elements_in_mid_gap": {"about": "The guest comes from its element at 0 K, and any atom that it replaces returns to its own, so no compound limits their chemical potentials. The Fermi level is in the middle of HSE06's gap, and each method has its own lowest charge there. The elements have r²SCAN's structures and magnetic orders in each method, but for weak moments and moves worth under 0.05 eV, and any change that r²SCAN found in a larger supercell is added in each. Unless it's noted otherwise, the r²SCAN and rev-vdW-DF2 values are VASP's, shifted by our DFT code's difference from it on single points in r²SCAN. The HSE06 value comes from the same code and supercells as its levels, with no dispersion forces. The rev-vdW-DF2 value comes from single points in VASP on r²SCAN's structures and spins, at each charge within 0.5 eV of the lowest in r²SCAN. HSE06's and rev-vdW-DF2's formation energies haven't been checked against measurements.", "r²SCAN": {"program": "VASP, shifted towards our DFT code", "charge": -1, "energy_eV": 1.12}, "HSE06": {"program": "our DFT code", "charge": -1, "energy_eV": 1.03, "by_charge_with_fermi_level_at_valence_band_top_eV": {"0": 3.2, "−1": 4.1}}, "rev-vdW-DF2": {"program": "VASP, shifted towards our DFT code", "charge": -1, "energy_eV": 0.62}, "agreement": {"on_the_sign": "they agree", "spread_eV": 0.5, "spread_as_percent_of_the_mean_size": 54}}, "explaining_quantities": {"about": "These are for the first supercell, and the charges that came out stable, except those whose energy is only an estimate. Each functional relaxes from the last one's structure, and stops once it's predicted to gain under 8 meV more (16 in r²SCAN, after its first step), so distances may be a few hundredths of an Å off its own minimum, or still the last one's. One k-point can split bonds that should be equal, by as much as 6% for a soft centre in a narrow gap, and so a splitting of that size doesn't show a real distortion. A guest's move off its site may be false too. Orbitals are Kohn–Sham ones at the supercell's one k-point, which misses the band edges, and count from that functional's own valence-band top with no correction for the cell's charge, so they aren't transition levels. The nearest atoms needn't all be bonded.", "host_band_edges_on_r²SCAN's_structure_with_the_mean_potentials_aligned": {"r²SCAN": {"valence_band_top_eV": 0.0, "conduction_band_bottom_eV": 5.33}, "HSE06": {"valence_band_top_eV": -0.71, "conduction_band_bottom_eV": 5.42}}, "host_static_permittivity_in_r²SCAN_principal_values": [7.6, 7.8, 7.8], "r²SCAN": {"moments_and_shares": "within VASP's atomic spheres", "nearest_atoms_of_the_replaced_atom_Å": {"N": [1.72, 1.73, 1.74, 1.74]}, "by_charge": {"+1": {"is_settled": false, "nearest_atoms_Å": {"N": [1.59, 1.6, 1.62, 1.63]}, "guest_off_its_site_Å": 0.04, "largest_move_of_a_host_atom_Å": 0.15, "the_cell's_moment_μB": 2, "moment_on_the_guest_μB": -0.03, "highest_filled_orbital": {"eV": -0.31, "percent_on_the_guest": 0}, "lowest_empty_orbital": {"eV": -0.28, "percent_on_the_guest": 0}}, "0": {"nearest_atoms_Å": {"N": [1.59, 1.6, 1.6, 1.68]}, "guest_off_its_site_Å": 0.07, "largest_move_of_a_host_atom_Å": 0.13, "percent_of_the_trapped_carrier_on_the_guest": 0}, "-1": {"nearest_atoms_Å": {"N": [1.6, 1.61, 1.63, 1.63]}, "guest_off_its_site_Å": 0.01, "largest_move_of_a_host_atom_Å": 0.13, "the_cell's_moment_μB": 0, "highest_filled_orbital": {"eV": 0.24, "percent_on_the_guest": 0}, "lowest_empty_orbital": {"eV": 5.62, "percent_on_the_guest": 0}}}}, "HSE06": {"moments_and_shares": "Hirshfeld's and Voronoi's, in our DFT code", "nearest_atoms_of_the_replaced_atom_Å": {"N": [1.72, 1.73, 1.74, 1.74]}, "by_charge": {"0": {"nearest_atoms_Å": {"N": [1.58, 1.59, 1.6, 1.68]}, "guest_off_its_site_Å": 0.08, "largest_move_of_a_host_atom_Å": 0.14, "the_cell's_moment_μB": 1, "moment_on_the_guest_μB": 0.01, "highest_filled_orbital": {"eV": -0.21, "percent_on_the_guest": 1}, "lowest_empty_orbital": {"eV": 1.44, "percent_on_the_guest": 1}}, "-1": {"no_atom_moved_in_this_functional": true, "nearest_atoms_Å": {"N": [1.6, 1.61, 1.62, 1.62]}, "guest_off_its_site_Å": 0.01, "largest_move_of_a_host_atom_Å": 0.13, "the_cell's_moment_μB": 0, "highest_filled_orbital": {"eV": 0.23, "percent_on_the_guest": 1}, "lowest_empty_orbital": {"eV": 6.43, "percent_on_the_guest": 0}}}}, "DD-RSH-CAM": {"moments_and_shares": "Hirshfeld's and Voronoi's, in our DFT code", "nearest_atoms_of_the_replaced_atom_Å": {"N": [1.72, 1.73, 1.74, 1.74]}, "by_charge": {"+1": {"is_settled": false, "nearest_atoms_Å": {"N": [1.55, 1.56, 1.65, 1.69]}, "guest_off_its_site_Å": 0.1, "largest_move_of_a_host_atom_Å": 0.14, "the_cell's_moment_μB": 2, "moment_on_the_guest_μB": 0.03, "highest_filled_orbital": {"eV": -0.33, "percent_on_the_guest": 0}, "lowest_empty_orbital": {"eV": 2.4, "percent_on_the_guest": 2}}, "0": {"is_settled": false, "nearest_atoms_Å": {"N": [1.58, 1.59, 1.6, 1.69]}, "guest_off_its_site_Å": 0.09, "largest_move_of_a_host_atom_Å": 0.13, "the_cell's_moment_μB": 1, "moment_on_the_guest_μB": 0.01, "highest_filled_orbital": {"eV": -0.21, "percent_on_the_guest": 1}, "lowest_empty_orbital": {"eV": 2.99, "percent_on_the_guest": 2}}, "-1": {"is_settled": false, "nearest_atoms_Å": {"N": [1.6, 1.61, 1.63, 1.63]}, "guest_off_its_site_Å": 0.01, "largest_move_of_a_host_atom_Å": 0.13, "the_cell's_moment_μB": 0, "highest_filled_orbital": {"eV": 0.22, "percent_on_the_guest": 1}, "lowest_empty_orbital": {"eV": 7.56, "percent_on_the_guest": 0}}}}}, "structure": {"host": {"relaxed_in": "r²SCAN", "relaxed_by": "our DFT code", "cell": {"a": 7.753, "c": 5.62}, "sites": [["Si", "6c", 0.082, 0.5124, 0], ["Si", "6c", 0.0863, 0.8328, 0.2922], ["N", "2a", 0, 0, 0.2929], ["N", "2b", "1/3", "2/3", 0.9444], ["N", "6c", 0.0034, 0.6852, 0.0387], ["N", "6c", 0.0456, 0.3902, 0.2727]], "starting_structure": "a calculated one from the Materials Project"}, "defect_in_r²SCAN": {"supercell_vectors_Å": [[3.876, -6.714, 5.62], [-7.753, 0.0, 5.62], [-3.876, -6.714, -5.62]], "the_16_nearest_atoms_from_the_guest_by_charge_Å": {"+1, not settled": [["N", -0.13, -0.93, 1.29], ["N", -0.07, -0.9, -1.32], ["N", 1.42, 0.77, -0.06], ["N", -1.24, 1.05, 0.01], ["Si", 2.28, 0.57, -1.59], ["Si", 1.16, -2.12, -1.59], ["Si", 0.24, -2.64, 1.16], ["Si", -1.02, -0.57, -2.72], ["Si", -2.94, 0.52, 0.02], ["Si", -0.99, 2.82, 0.02], ["Si", -1.0, -0.56, 2.77], ["Si", 2.28, 1.65, 1.2], ["N", -1.34, 1.15, -2.72], ["N", -3.04, -1.2, -0.08], ["N", 1.39, -2.96, -0.08], ["N", -1.35, 1.15, 2.79]], "0": [["N", -0.17, -0.91, 1.29], ["N", -0.11, -0.89, -1.32], ["N", 1.39, 0.8, -0.08], ["N", -1.29, 1.08, 0.0], ["Si", 2.23, 0.59, -1.59], ["Si", 0.19, -2.6, 1.15], ["Si", 1.13, -2.08, -1.6], ["Si", -1.05, -0.55, -2.72], ["Si", -1.04, -0.54, 2.74], ["Si", 2.24, 1.67, 1.16], ["Si", -1.03, 2.87, 0.01], ["Si", -3.01, 0.54, 0.01], ["N", 1.35, -2.93, -0.09], ["N", -1.38, 1.18, -2.69], ["N", -1.39, 1.17, 2.74], ["N", -3.09, -1.17, -0.1]], "-1": [["N", -0.12, -0.94, 1.29], ["N", -1.23, 1.04, 0.0], ["N", -0.06, -0.91, -1.34], ["N", 1.43, 0.76, -0.08], ["Si", 2.27, 0.55, -1.59], ["Si", 0.25, -2.63, 1.15], ["Si", 1.18, -2.11, -1.6], ["Si", -0.97, 2.75, 0.0], ["Si", -2.87, 0.53, 0.0], ["Si", -0.97, -0.56, 2.74], ["Si", -0.99, -0.57, -2.74], ["Si", 2.28, 1.63, 1.16], ["N", -3.03, -1.2, -0.1], ["N", 1.41, -2.97, -0.1], ["N", -1.32, 1.14, -2.81], ["N", -1.33, 1.13, 2.84]]}}}, "notes": {"on all the methods": ["Charges from +1 to −1 were calculated, in a supercell of 84 atoms whose images lie 9.6 Å apart. There, at one mean-value k-point, away from Γ, VASP relaxed 47 defect structures with PBEsol, and then, with r²SCAN, the best at each charge that the defect held. A relaxation stops, often at its first step in the second functional, once it is predicted to gain under 4 meV more in the first or 8 meV in the second (16 after its first step), and that gain is counted. One that runs out of steps may have up to 50 meV left. The size correction (after Kumagai and Oba) uses a static permittivity of 7.6 to 7.8 by axis. Of the structures in PBEsol, 12 began from random distortions on the reported site, at charges of +1, 0 and −1. Where PBEsol left other forms near the best there, the lowest few were relaxed in r²SCAN too. That stage found no clearly lower state that is counted. Each of two sites of Si had its own search through the charges. The numbers here are for the site Si2, on which the defect costs least in r²SCAN, to within 0.05 eV, at a charge of 0.", "With r²SCAN, VASP also ran the states that are stable or nearly so in a larger supercell, of 168 atoms whose images lie 13.4 Å apart, but at a charge of +1, a carrier that was held in the first cell didn't stay localised there by our test, which can be too strict. So they all keep the first cell's energies, of which that state's is less sure than usual.", "The levels on the other site are only for information, and are from r²SCAN's energies, counted from HSE06's valence-band top. On Si1 it costs 0.16 eV more in mid-gap, and has (0/−1) at 1.19 eV.", "Only the nearest neighbours are listed, so longer bonds may be left out.", "An element's sites are numbered in the order in which the structure lists them.", "Every value leaves out spin–orbit coupling, which in r²SCAN hardly changes the host's gap.", "The host was relaxed with its symmetry kept. On a coarser k-mesh that both codes took, VASP's gap with the supercell's PAW files differs from our DFT code's in HSE06 by +0.006 eV (+0.1%), and in DD-RSH-CAM by +0.043 eV (+0.6%). The conduction-band bottom is set by our DFT code's gap, so depths below it from VASP's cells would change by as much against VASP's own.", "DD-RSH-CAM's share of exact exchange comes from the electronic permittivity in r²SCAN, and wasn't made self-consistent. Fitted to the screening in the random-phase approximation on r²SCAN's bands, its inverse range is 1.46 Å⁻¹.", "The search can still miss a lower structure. In 91 settled defects of a random sample, twelve further random starting structures at each charge that they held lowered the least energy at some Fermi level by over 0.1 eV in 11, in r²SCAN's first supercell. The median of those falls was 0.4 eV (17% of the gap), and the largest 1.9 eV. Counting unstable charges too, 27 of 424 states fell by over 0.1 eV. This record's values include no such further random structures.", "To scale any error here, 0.1 eV is 1.6% of this crystal's gap in HSE06. The tests and other runs of ours that the methods' notes cite mostly used earlier builds of the programs."], "on r²SCAN": ["Aligned by the mean electrostatic potential, HSE06's valence-band top lies 0.71 eV below r²SCAN's, and its conduction-band bottom 0.09 eV above r²SCAN's, whose gap is 5.33 eV with the supercell's settings. Unless it is said below, a deep level stays put while those edges move, so its depth changes by that edge's shift.", "At the level (0/−1) the hole is localised on a single N (one with 1 B and 2 Si neighbours). Its energy is taken from the orbital that it empties, in the distorted cell with that orbital filled, since r²SCAN would spread it out, and moves with the valence-band top from r²SCAN to HSE06.", "At a charge of −1, it has 4 N at 1.60 to 1.63 Å, where Si had 4 N at 1.73 Å. At a charge of +1, with two unpaired electrons and 50% of the atoms' spin on four N, it has 4 N at 1.59 to 1.63 Å, where Si had 4 N at 1.73 Å. At a charge of 0 the defect has the localised hole. 59% of its orbital is on one N, with 25% in all on two more N nearby. The first N's bond to B, of 1.61 Å, lengthens by 0.07 Å, and its 2 bonds to Si, of 1.72 Å, lengthen by 0.08 Å.", "At a charge of 0 the defect can capture an electron from the conduction-band bottom, which frees 4.86 eV. The atoms then move, by 1.0 amu^½ Å in mass-weighted distance, and give 0.77 eV to phonons, so the emission peaks at 4.09 eV. Of that relaxation, 0.23 eV is the correction for the cell's size, mostly for the ions' polarisation beyond it. The motion and its forces are only those within the cell. By the forces that set off that motion, the phonons' mean energy is 94 meV, and so the Huang–Rhys factor is 8.1. That makes the band 0.63 eV wide at half its height in the cold, and 0.65 eV at 300 K. The two states' parabolas cross 5.5 eV up, which is the classical barrier to capture without light. Any error in HSE06's gap passes into these energies. Stiff modes rule the phonons' mean energy, so the Huang–Rhys factor is a lower bound. The electron is taken from its band's edge, though by this method it first traps itself in this crystal, by 0.35 eV, which would lower the zero-phonon line by as much. In our tests of an earlier version of this method in GaN, emission peaks were 0.15 to 0.9 eV too low, or 4 to 26% of its gap.", "At a charge of +1 the second hole comes out 1.11 eV less deep than the first, but from plain r²SCAN, which tends to spread such carriers. So that charge may well lie lower, and its energy and levels aren't settled. By this method a hole also traps itself in the perfect crystal, by perhaps 0.29 eV, so no more than the rest of its depth binds it to the defect.", "These numbers aren't settled, and are only for information. With the Fermi level at the valence-band top, the formation energy came out at 2.87 eV at a charge of +1. Counted from the valence-band top, the runs put the level (+1/0) at 0.16 eV.", "N₂ is taken as no richer than at 1000 K and 1 bar, and all else is at 0 K. With the Fermi level less than 1.83 eV below the conduction-band bottom its energy is below zero, so it would form until it had pushed the Fermi level back.", "HSE06 often makes so wide a gap too narrow, by a few tenths of an eV or, in the widest, by over 2 eV, so levels may lie further from one edge or both than is given, and one just inside the true gap may be missed. The edges' error also passes into the formation energies of charged states, and of those with a shallow or localised carrier.", "The chemical potentials rest on energies at 0 K in r²SCAN, by our DFT code, of the elements, the host and any competing phases, each relaxed within its symmetry and searched for lower magnetic states in small cells. Those phases were picked from lists of known and predicted crystals by earlier calculations and learned potentials' estimates, so one may have been missed. Unmeasured cells that seem to be only the host with a little of the guest weren't counted."], "on HSE06": ["Our DFT code then relaxed the perfect cell and four of the defect's structures in HSE06, on the same lattice. The perfect cell's atoms moved by up to 0.01 Å, which gained 0.01 eV, and the defect's structures were given the same moves beforehand. The valence-band top and the gap of 6.13 eV are HSE06's by our DFT code for the crystal's own cell, whose atoms were relaxed likewise, but on a k-mesh and with its symmetry kept. That hardly changed the gap.", "The study in r²SCAN has these doubts. At a charge of +1 the second hole comes out 1.11 eV less deep than the first, but from plain r²SCAN, which tends to spread such carriers. So that charge may well lie lower, and its energy and levels aren't settled. By this method a hole also traps itself in the perfect crystal, by perhaps 0.29 eV, so no more than the rest of its depth binds it to the defect. The hybrid started only from its structures, so a level beside a charge of +1 isn't settled here either.", "At each structure's end our DFT code searched for a lower electronic state, with the net spin free. The atoms were held in that search, so it can miss a state that is lower only once they have moved. For the states that count it found none more than 0.03 eV lower.", "As the Fermi level rises through the gap, the defect's charge goes from 0 to −1. (0/−1) lies 0.90 eV above the valence-band top and 5.23 eV below the conduction-band bottom. No positive state was found to be stable in the gap (though the crossing (+1/0) lies only 0.08 eV inside the valence band).", "Counting from the valence-band top, the study from r²SCAN's energies, in the same gap, has (+1/0) unsettled at 0.16 eV; (0/−1) at 1.27 eV. That study's energy at a charge of 0 isn't plain r²SCAN's, whose self-interaction tends to spread a carrier. The trapped hole's energy is taken from its orbital, as calculated in the same structure without that carrier. Not all of that study's levels are settled.", "At a charge of −1, it has 4 N at 1.61 Å, where Si had 4 N at 1.73 Å. At a charge of 0, with one unpaired electron and 57% of the atoms' spin on one N, it has 4 N at 1.58 to 1.68 Å, where Si had 4 N at 1.73 Å.", "The defect's own relaxation in HSE06 gained 0.21 eV at +1, 0.01 eV at 0 and 0.00 eV at −1. With self-interaction taken out, the study in r²SCAN traps a hole 1.27 eV from the valence-band top, at a charge of 0. Methods can differ by half an eV or more on such a carrier, even on one structure.", "At a charge of 0 the defect can capture an electron from the conduction-band bottom, which frees 5.23 eV. The atoms then move, by 1.1 amu^½ Å in mass-weighted distance, and give 0.84 eV to phonons, so the emission peaks at 4.39 eV. Of that relaxation, 0.23 eV is the correction for the cell's size, mostly for the ions' polarisation beyond it. The motion and its forces are only those within the cell. By the forces that set off that motion, the phonons' mean energy is 93 meV, and so the Huang–Rhys factor is 9.0. That makes the band 0.66 eV wide at half its height in the cold, and 0.68 eV at 300 K. The two states' parabolas cross 5.7 eV up, which is the classical barrier to capture without light. Any error in HSE06's gap passes into these energies. Stiff modes rule the phonons' mean energy, so the Huang–Rhys factor is a lower bound. This hybrid's light, as it's calculated here, wasn't checked against measurement.", "HSE06 often makes so wide a gap too narrow, by a few tenths of an eV or, in the widest, by over 2 eV, so levels may lie further from one edge or both than is given, and one just inside the true gap may be missed.", "The search can miss holes that are trapped on separate anions, and the hybrid was given a further start for them only where its notes say so, on one choice of atoms. So a state with several holes may lie lower than any here, by some tenths of an eV or more, which would move or add levels on the valence band's side."], "on DD-RSH-CAM": ["Our DFT code then relaxed the perfect cell and four of the defect's structures in DD-RSH-CAM, on the same lattice. The perfect cell's atoms moved by up to 0.02 Å, which gained 0.04 eV, and the defect's structures were given the same moves beforehand. The valence-band top and the gap of 7.26 eV are DD-RSH-CAM's by our DFT code for the crystal's own cell, whose atoms were relaxed likewise, but on a k-mesh and with its symmetry kept. That widened the gap by 0.02 eV. DD-RSH-CAM's share of exact exchange falls from 100% at short range to 25% at long range, which is the inverse of the crystal's electronic permittivity, and is half way between at 0.3 Å.", "The study in r²SCAN has these doubts. At a charge of +1 the second hole comes out 1.11 eV less deep than the first, but from plain r²SCAN, which tends to spread such carriers. So that charge may well lie lower, and its energy and levels aren't settled. By this method a hole also traps itself in the perfect crystal, by perhaps 0.29 eV, so no more than the rest of its depth binds it to the defect. The hybrid started only from its structures, so a level beside a charge of +1 isn't settled here either.", "At each structure's end our DFT code searched for a lower electronic state, with the net spin free. The atoms were held in that search, so it can miss a state that is lower only once they have moved. For the states that count it found none more than 0.03 eV lower.", "As the Fermi level rises through the gap, the defect's charge seems to go from +1 to 0, then −1. (+1/0) isn't settled, and came out 0.65 eV above the valence-band top and 6.61 eV below the conduction-band bottom. (0/−1) lies 1.61 eV above the valence-band top and 5.65 eV below the conduction-band bottom.", "Counting from the valence-band top, the study from r²SCAN's energies, in HSE06's gap of 6.1 eV, has (+1/0) unsettled at 0.16 eV; (0/−1) at 1.27 eV. That puts (0/−1) 4.86 eV below HSE06's conduction-band bottom. That study's energy at a charge of 0 isn't plain r²SCAN's, whose self-interaction tends to spread a carrier. The trapped hole's energy is taken from its orbital, as calculated in the same structure without that carrier. Not all of that study's levels are settled.", "At a charge of −1, it has 4 N at 1.60 to 1.63 Å, where Si had 4 N at 1.73 Å. At a charge of 0, with one unpaired electron and 66% of the atoms' spin on one N, it has 4 N at 1.58 to 1.69 Å, where Si had 4 N at 1.73 Å. At a charge of +1, with two unpaired electrons and 70% of the atoms' spin on two N, it has 4 N at 1.55 to 1.69 Å, where Si had 4 N at 1.73 Å.", "The defect's own relaxation in DD-RSH-CAM gained 0.47 eV at +1, 0.03 eV at 0 and 0.01 eV at −1. With self-interaction taken out, the study in r²SCAN traps a hole 1.27 eV from the valence-band top, at a charge of 0. Methods can differ by half an eV or more on such a carrier, even on one structure.", "At a charge of 0 the defect can capture an electron from the conduction-band bottom, which frees 5.65 eV. The atoms then move, by 1.2 amu^½ Å in mass-weighted distance, and give 1.02 eV to phonons, so the emission peaks at 4.62 eV. Of that relaxation, 0.25 eV is the correction for the cell's size, mostly for the ions' polarisation beyond it. The motion and its forces are only those within the cell. By the forces that set off that motion, the phonons' mean energy is 94 meV, and so the Huang–Rhys factor is 11. That makes the band 0.73 eV wide at half its height in the cold, and 0.75 eV at 300 K. The two states' parabolas cross 5.2 eV up, which is the classical barrier to capture without light. Any error in DD-RSH-CAM's gap passes into these energies. Stiff modes rule the phonons' mean energy, so the Huang–Rhys factor is a lower bound. This hybrid's light, as it's calculated here, wasn't checked against measurement.", "The search can miss holes that are trapped on separate anions, and the hybrid was given a further start for them only where its notes say so, on one choice of atoms. So a state with several holes may lie lower than any here, by some tenths of an eV or more, which would move or add levels on the valence band's side."]}, "run_times": ["HSE06 single point, with a search for lower states, in our DFT code, 2 runs (84 atoms): 182 to 288 s each on 8 vCPUs (AMD EPYC, Intel Xeon).", "HSE06 relaxation, with a search for lower states, in our DFT code (84 atoms): 9 s on one H200.", "HSE06 band edges of the host in our DFT code (28 atoms): 16 s on 16 vCPUs (AMD EPYC).", "HSE06 relaxation of the host's own cell in our DFT code (28 atoms): 45 s on 8 vCPUs (AMD EPYC).", "HSE06 band edges of the host in our DFT code (28 atoms): 135 s on 8 vCPUs (Intel Xeon).", "HSE06 relaxation, with a search for lower states, in our DFT code, 4 runs (84 atoms): 210 to 616 s each on 8 vCPUs (AMD EPYC, Intel Xeon).", "DD-RSH-CAM single point, with a search for lower states, in our DFT code, 2 runs (84 atoms): 237 to 419 s each on 8 vCPUs (AMD EPYC, Intel Xeon).", "DD-RSH-CAM relaxation, with a search for lower states, in our DFT code (84 atoms): 12 s on one H200.", "DD-RSH-CAM band edges of the host in our DFT code (28 atoms): 34 s on 16 vCPUs (AMD EPYC).", "DD-RSH-CAM relaxation of the host's own cell in our DFT code (28 atoms): 90 s on 8 vCPUs (AMD EPYC).", "DD-RSH-CAM band edges of the host in our DFT code (28 atoms): 92 s on 8 vCPUs (AMD EPYC).", "DD-RSH-CAM relaxation, with a search for lower states, in our DFT code, 4 runs (84 atoms): 418 to 1,226 s each on 8 vCPUs (AMD EPYC, Intel Xeon).", "HSE06 single point of a reference in our DFT code, 2 runs (2 to 12 atoms): 13 to 19 s each on 8 vCPUs (AMD EPYC).", "r²SCAN single point, with a search for lower states, in our DFT code, 4 runs (84 atoms): 33 to 310 s each on 8 vCPUs (AMD EPYC, Intel Xeon).", "r²SCAN single point of a reference in our DFT code, 2 runs (2 to 12 atoms): 3 s each on 8 vCPUs (AMD EPYC)."]}